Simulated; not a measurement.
{"formula": "Ni(VO)2(PO4)2", "space_group": "P2_1/c", "property": "refractive index and optical absorption", "method": {"name": "r²SCAN+U by independent particles, moved to HSE06's gap, without excitons, local fields, phonons or spin–orbit coupling", "program": "dft", "known_error": "We have no test on magnets, and in our tests on 54 other crystals with direct gaps over 1.2 eV, it missed the refractive index measured below the gap by 3% on average."}, "notes": ["In a magnet one shift for all transitions is crude, and those within an ion's own shell, which colour many such crystals, are missing.", "The onsets share the error of HSE06's gap. In our tests on 44 magnetic insulators of 3d metals, HSE06 missed the measured gap, mostly an edge of absorption, by 0.7 eV on average, and was usually too wide.", "The remaining notes are on the crystal's structure and ground state.", "In our tests on oxides, the gap in r²SCAN with a U missed measured ones by 0.5 eV on average, and was about as often too wide as too narrow.", "r²SCAN+U can choose the wrong magnetic order, or give one to a crystal that really has none."], "values": {"refractive_index_at_long_wavelengths": 1.91, "electronic_permittivity": 3.65, "refractive_index_at_589_nm": 1.96, "refractive_index_at_589_nm_by_polarisation": {"at 13° from a": 1.87, "along b": 1.87, "at 17° from c": 2.11}, "birefringence_at_long_wavelengths": 0.215, "birefringence_at_589_nm": 0.241, "abbe_number": 26, "onset_of_direct_absorption_at_1_per_μm_eV": 3.36, "onset_above_band_gap_eV": 0.04, "onset_of_direct_absorption_at_10_per_μm_eV": 4.74, "direct_absorption_at_589_nm_per_μm": 0, "efficiency_of_an_ideal_solar_cell_0.5_μm_thick_by_direct_absorption_percent": 1.5}, "structure": {"cell": {"a": 7.278, "b": 7.261, "c": 7.362, "beta": 120.01}, "sites": [["Ni", "2a", 0, 0, 0], ["V", "4e", 0.2596, 0.2226, 0.4589], ["P", "4e", 0.252, 0.6244, 0.2502], ["O", "4e", 0.0552, 0.7478, 0.6469], ["O", "4e", 0.2247, 0.0018, 0.9056], ["O", "4e", 0.231, 0.1576, 0.2307], ["O", "4e", 0.2651, 0.5081, 0.0861], ["O", "4e", 0.4429, 0.7493, 0.8626]], "relaxed_in": "r²SCAN+U (U = 2.4 eV on Ni and 1 eV on V)", "starting_structure": "a calculated one from the Materials Project"}, "ground_state": {"method": "r²SCAN+U", "program": "dft", "energy_above_hull_meV_per_atom": 0, "magnetic_order": "antiferromagnetic"}, "notes_on_the_results": {"notes": ["Every transition is moved up by 1.61 eV, which makes the least direct gap 3.33 eV, as in HSE06. That is also its band gap, to within 0.02 eV.", "The transition across r²SCAN+U's least direct gap is forbidden or nearly so: its Kane energy 2|p|²/m is under 0.01 eV. No transition at that point up to 3.0 eV higher has a mean Kane energy of 1 eV.", "The polarisations' onsets lie close together: their spread, from where one reaches 1 per μm to where all do, is 0.05 eV.", "Up to 10 eV, the mean ε₂, smoothed, has peaks of 2.7 at 5.3 eV and 3.7 at 6.8 eV."]}, "run_times": {"this_property": ["HSE06 single point with band energies (60 atoms, 12 k-points, bands at 2 k-points, spin-polarised): 96 s on 32 vCPUs (AMD EPYC).", "r²SCAN+U single point with independent-particle optics, 2 runs (60 atoms, 60 k-points, spin-polarised): 2.1 min (1 k-point for the optics, 140 empty bands) and 70 min (216 empty bands) on 16 vCPUs (AMD EPYC).", "Together these used 20 vCPU-hours."]}}